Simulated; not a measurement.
{"formula": "C3H7N3O5", "space_group": "C2/c", "property": "spin–orbit splittings at the band edges", "method": {"name": "r²SCAN with spin–orbit coupling", "program": "dft", "known_error": "In our tests on 11 semiconductors with no atom heavier than tellurium, r²SCAN's split-off energies were typically 5% under the measured ones (in Carrier and Wei, arXiv:cond-mat/0403409), while its gaps are usually too narrow, and its spin splittings have had only one test against measurement (Sakano et al., arXiv:1205.3005)."}, "notes": ["The bands, and so the gap, were made self-consistent with spin–orbit coupling, with no atom moved.", "The crystal has an inversion, which with time reversal keeps every level twofold, so no band's spins are split.", "Coordinates of k are in the reciprocal axes of the conventional cell.", "The remaining notes are on the crystal's structure and ground state.", "In a crystal of molecules, the gap in r²SCAN+rVV10 was typically 35 to 45% narrower than by G₀W₀ in our tests."], "values": {"r²SCAN_gap_without_the_coupling_eV": 5.42, "r²SCAN_gap_with_the_coupling_eV": 5.42, "valence_top_at": "near k = (0, 0.48, 0)", "conduction_bottom_at": "near k = (0, 0.5, 0.19)", "valence_spin_splitting_meV": 0, "valence_spin_splitting_coefficient_α_eV_Å": 0, "conduction_spin_splitting_meV": 0, "conduction_spin_splitting_coefficient_α_eV_Å": 0}, "structure": {"cell": {"a": 11.787, "b": 6.654, "c": 8.442, "beta": 113.87}, "sites": [["C", "4e", 0, -0.0005, 0.25], ["C", "8f", 0.0753, 0.3121, 0.3993], ["H", "4e", 0, 0.5609, 0.25], ["H", "8f", 0.1298, 0.0226, 0.4978], ["H", "8f", 0.1895, 0.3074, 0.0858], ["H", "8f", 0.2342, 0.3239, 0.7495], ["O", "4e", 0, 0.8158, 0.25], ["O", "8f", 0.141, 0.4061, 0.5295], ["O", "8f", 0.1977, 0.1743, 0.1363], ["N", "4e", 0, 0.4069, 0.25], ["N", "8f", 0.0726, 0.1075, 0.3928]], "relaxed_in": "r²SCAN+rVV10", "starting_structure": "a measured one from the Crystallography Open Database"}, "ground_state": {"method": "r²SCAN+rVV10", "program": "dft", "energy_above_hull_meV_per_atom": 24, "magnetic_order": "none"}, "notes_on_the_results": {"notes": ["Without the coupling, neither edge is a threefold level that lies clear of the other bands, so no split-off energy is given.", "The remaining notes are on the crystal's structure and ground state.", "Its volume ends 5% smaller than in the measured structure from which it began. The calculation leaves out thermal and zero-point expansion."]}, "run_times": {"this_property": ["r²SCAN single point (36 atoms, 30 k-points): 20 s on 4 vCPUs (Intel Xeon).", "r²SCAN single point (36 atoms, 144 k-points): 9 s on 16 vCPUs (Intel Xeon).", "r²SCAN single point with band energies, 4 runs (36 atoms, 30 k-points): from 5 s (bands at 62 k-points) to 12 s (bands at 90 k-points) on 16 vCPUs, summing to 33 s.", "r²SCAN+SOC single point with band energies (36 atoms, 30 k-points, with a search for the band edges): 5.2 min on 16 vCPUs (Intel Xeon).", "Together these used 95 vCPU-minutes."]}}